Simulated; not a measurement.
{"formula": "Ac2MgHfS6", "space_group": "P2_1/c", "property": "orbital make-up of the electronic states", "method": {"name": "r²SCAN, with Löwdin's projections of the states", "program": "our DFT code", "known_error": "In our tests on 61 crystals, our DFT code and VASP agreed within 0.05 eV on a centre and 1 point on a share nine times in ten, but another choice of orbitals often changes a share by 10 to 60% of itself, and typically moves a centre by 0.1 eV, or by 0.3 for an early metal's d and 0.7 for a metal's p."}, "notes": ["Our DFT code projects the states on free atoms' orbitals, made orthogonal by Löwdin's method, and our own script averages over energy, so counts and shares are approximate.", "A shell's centre is the mean energy of the middle 80% of its filled states, over all its element's atoms, and its marks are the means around their 10% and 90% points. Its count includes its share of the bonds, so a formally empty shell has one too.", "The shares of the highest filled and the lowest empty state are means over any states that are degenerate with them. Those within 0.3 eV can differ, since a flatter band nearby can outweigh that state.", "The rest of the states lies in shells that aren't named, such as most elements' outer s, or in no orbital, as between the atoms. Most metals' empty p shells aren't projected on, so their neighbours' counts and shares take in part of that weight.", "The d shell of Ac is wide enough to take in part of the neighbours' states, so its weight in the filled states can be too high.", "The f shell of Ac is empty in the free atom, so its count is mixed in from other states, and its weight in the filled states depends much on the projection.", "r²SCAN puts the empty f levels of Ac too low, so their share of the lowest empty states can be too high.", "These states are calculated without spin–orbit coupling, which would split Hf 5d.", "The remaining notes are on the crystal's structure and ground state.", "The gap in r²SCAN is typically 20 to 30% too narrow, by our tests."], "structure": {"cell": {"a": 6.728, "b": 7.266, "c": 11.789, "beta": 124.45}, "sites": [["Mg", "2a", 0, 0, 0], ["Ac", "4e", 0.2228, 0.0859, 0.7489], ["Hf", "2d", 0.5, 0, 0.5], ["S", "4e", 0.1429, 0.1895, 0.4509], ["S", "4e", 0.2653, 0.6982, 0.4505], ["S", "4e", 0.3483, 0.0201, 0.2503]], "relaxed_in": "r²SCAN", "starting_structure": "a calculated one from the Alexandria database"}, "values": {"filled_shells": {"Ac 6d": {"electrons_per_atom": 1.7, "centre_eV": null, "lower_mark_eV": null, "upper_mark_eV": -1.0}, "Ac 5f": {"electrons_per_atom": 0.5, "centre_eV": -3.05, "lower_mark_eV": -11.4, "upper_mark_eV": -0.6}, "Hf 5d": {"electrons_per_atom": 2.6, "centre_eV": null, "lower_mark_eV": null, "upper_mark_eV": -1.5}, "S 3p": {"electrons_per_atom": 4.8, "centre_eV": -1.94, "lower_mark_eV": -3.7, "upper_mark_eV": -0.5}}, "shares_within_0.3_eV_of_the_valence_band_top_percent": {"S 3p": 93, "Ac 6d": 2, "Ac 5f": 2, "Hf 5d": 1, "the rest": 3}, "shares_within_0.3_eV_of_the_conduction_band_bottom_percent": {"Hf 5d": 57, "Ac 6d": 16, "S 3p": 12, "Ac 5f": 6, "the rest": 9}, "shares_of_the_highest_filled_state_percent": {"S 3p": 97, "Ac 6d": 1, "the rest": 2}, "shares_of_the_lowest_empty_state_percent": {"Hf 5d": 49, "Ac 6d": 30, "S 3p": 9, "Ac 5f": 3, "the rest": 8}}, "ground_state": {"method": "r²SCAN", "program": "our DFT code", "energy_above_hull_meV_per_atom": 0, "magnetic_order": "none"}, "notes_on_the_results": {"notes": ["Part of Ac 6d lies far down, among the s bands, which pull its lower mark down to −11.7 eV, and can pull its centre too, which comes out at −3.97 eV, so neither is given as a value.", "Part of Hf 5d lies far down, among the s bands, which pull its lower mark down to −11.4 eV, and can pull its centre too, which comes out at −3.56 eV, so neither is given as a value.", "Energies are from the valence-band top, and states are counted down to −12 eV, or −17 for Ac 6d, Hf 5d and S 3p. A shell may have gaps between its marks, so its centre is a mean and needn't be a level. Weight in a distant band can pull a mark far out, and the centre too."]}, "run_times": {"this_property": ["Our DFT code, r²SCAN single point with density of states (20 atoms, 48 k-points, 432-point k-mesh for the density of states): 99 s on 16 vCPUs (Intel Xeon)."]}}